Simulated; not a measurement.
{"formula": "EuReH9", "space_group": "P6_3/mmc", "property": "refractive index and optical absorption", "method": {"name": "r²SCAN by independent particles, moved to HSE06's gap, without excitons, local fields, phonons or spin–orbit coupling", "program": "dft", "known_error": "We have no test on magnets, and in our tests on 54 other crystals with direct gaps over 1.2 eV, it missed the refractive index measured below the gap by 3% on average."}, "notes": ["Spin–orbit coupling, which is left out, narrows the band gap by an estimated 0.22 eV, and may move the onsets by as much.", "The onsets share the error of HSE06's gap. In our tests on three rock-salt chalcogenides of divalent europium, HSE06's gap was 1 to 1.5 eV narrower than the measured one, and we have no test on its other compounds.", "The remaining notes are on the crystal's structure and ground state.", "r²SCAN can make the volume of a compound of divalent Eu 5% too small.", "r²SCAN puts europium's filled 4f states too high, so the real gap may be much wider than r²SCAN's.", "With spin–orbit coupling a gap in r²SCAN is usually too narrow, so it needn't be nearer the real one than the gap without.", "r²SCAN can choose the wrong magnetic order, or give one to a crystal that really has none."], "caution": "Some of these results are doubtful; see the notes after them.", "values": {"refractive_index_at_long_wavelengths": 2.07, "electronic_permittivity": 4.29, "refractive_index_at_589_nm": 2.19, "refractive_index_at_589_nm_by_polarisation": {"across c": 2.14, "along c": 2.3}, "birefringence_at_long_wavelengths": 0.098, "birefringence_at_589_nm": 0.165, "abbe_number": null, "onset_of_direct_absorption_at_1_per_μm_eV": 2.48, "onset_above_band_gap_eV": 0.03, "onset_of_direct_absorption_at_10_per_μm_eV": 2.79, "direct_absorption_at_589_nm_per_μm": 0, "efficiency_of_an_ideal_solar_cell_0.5_μm_thick_by_direct_absorption_percent": 12.7}, "structure": {"cell": {"a": 4.94, "c": 9.091}, "sites": [["Eu", "2a", 0, 0, 0], ["Re", "2c", "1/3", "2/3", 0.25], ["H", "6h", 0.1396, 0.2792, 0.25], ["H", "12k", 0.4745, 0.949, 0.1183]], "relaxed_in": "r²SCAN", "starting_structure": "a guess, made by putting other elements into another crystal's structure, and relaxing or resizing it with learned potentials"}, "ground_state": {"method": "r²SCAN", "program": "dft", "energy_above_hull_meV_per_atom": 0, "magnetic_order": "ferromagnetic", "kind_of_order_is_decided_in_this_method": false}, "notes_on_the_results": {"notes": ["Every transition is moved up by 1.85 eV, which makes the least direct gap 2.45 eV, as in HSE06. That is also its band gap.", "The transition across r²SCAN's least direct gap, at Γ, is weak: its Kane energy 2|p|²/m is 0.07 eV, as a mean over polarisations (0.10 across c and 0.00 along c). That is summed over the 2 transitions within about 0.03 eV of the lowest. No transition at that point up to 3.0 eV higher has a mean Kane energy of 1 eV.", "The polarisations' onsets lie close together: their spread, from where one reaches 1 per μm to where all do, is 0.02 eV.", "Up to 9 eV, the mean ε₂, smoothed by 0.1 eV, has peaks of 2.3 at 2.9 eV, 1.5 at 3.4 eV, 0.58 at 5.9 eV and 7.1 at 8.1 eV.", "The mean index rises by 0.2378 from 656 to 486 nm, for an Abbe number of 5.0, which doesn't count, since the crystal absorbs at or near those wavelengths.", "Sunlight (AM1.5G) offers 6.9 mA/cm² above the band gap of 2.45 eV, of which a film 500 nm thick on a mirror, with no reflection at its front, absorbs 6.4. With only the radiative loss of a perfect absorber with that gap, a film's efficiency would be 12.7%. That is as uncertain as the absorption near the edge.", "The shift exceeds the gap that it corrects, so the strength of the absorption near the edge is uncertain. Where that absorption is strong, the index is uncertain too, even at long wavelengths. In a magnet one shift for all transitions is crude, and those within an ion's own shell, which colour many such crystals, are missing. If p, d or f levels of Re form a band edge, spin–orbit coupling mixes them, which can brighten a weak or forbidden transition, though not one that parity forbids. r²SCAN misplaces the f levels of Eu, so the transitions from or to them are unreliable.", "The remaining notes are on the crystal's structure and ground state.", "The magnetic order is undecided, since the lowest states are too close to rank with confidence.", "The gap depends on the order: in r²SCAN and on the same k-points, another state, with opposed spins and no net moment, has a gap that is 0.13 eV wider."]}, "run_times": {"this_property": ["HSE06 single point with band energies (22 atoms, 75 k-points, bands at 5 k-points, spin-polarised): 43 s on 16 vCPUs (Intel Xeon).", "r²SCAN single point with independent-particle optics (22 atoms, 256 k-points, 132 bands, k·p interpolation between the k-points, spin-polarised): 16 s on 16 vCPUs (AMD EPYC).", "r²SCAN single point with independent-particle optics (22 atoms, 256 k-points, 1 k-point for the optics, 61 empty bands, spin-polarised): 22 s on 16 vCPUs (Intel Xeon).", "Together these used 22 vCPU-minutes."]}}